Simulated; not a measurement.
{"formula": "BaMg2Ru2O7", "space_group": "I4/mmm", "property": "magnetic ground state among collinear orders", "method": {"name": "r²SCAN", "program": "dft", "known_error": "On oxides and halides that come out as metals without a U in our tests, it told rightly whether a magnet has a net moment or is an antiferromagnet in 25 of 44, and gave moments to 32 of 38 that have no magnetic order. Its competing phases and elements may have used any of our builds. Put on one zero, their energies agreed within 0.13 meV per atom in nine of ten, but about one magnetic run in fifty ended in another state."}, "notes": ["The moments are spins alone, and a site's is that within a sphere whose radius is about 0.4 of its atom's shortest bond. That holds only a third to three quarters of a 4d or 5d ion's spin.", "A label such as O1 counts that element's sites, in the structure's order.", "Without a U, r²SCAN can turn an insulating oxide or halide with moments into a metal.", "r²SCAN can give a metal moments that are too large, or that the real one lacks, and can choose the wrong order."], "caution": "Some of these results are doubtful; see the notes after them.", "values": {"magnetic_order": "antiferromagnetic", "kind_of_order_is_decided_in_this_method": false, "net_moment_μB_per_formula_unit": 0.0, "site_moments_μB": {"Ru": [1.13, -1.13], "O1": [0.3, -0.3], "O3": [0.17, -0.17]}, "list_of_orders": [{"order": "the ground state's order (spins opposed in none of the Ru–Ru pairs at 3.89 Å, none at 4.04 Å and all at 5.36 Å)", "energy_meV_per_magnetic_atom": -1.7}, {"order": "parallel spins", "energy_meV_per_magnetic_atom": 0}, {"order": "spins opposed in none of the Ru–Ru pairs at 3.89 Å, all at 4.04 Å and half at 5.36 Å", "energy_meV_per_magnetic_atom": 59}, {"order": "spins opposed in none of the Ru–Ru pairs at 3.89 Å, half at 4.04 Å and half at 5.36 Å", "energy_meV_per_magnetic_atom": 63}, {"order": "spins opposed in all of the Ru–Ru pairs at 3.89 Å, all at 4.04 Å and half at 5.36 Å (0.8 μB on Ru)", "energy_meV_per_magnetic_atom": 225}]}, "structure": {"cell": {"a": 4.04, "c": 16.833}, "sites": [["Ba", "2a", 0, 0, 0], ["Mg", "4d", 0, 0.5, 0.25], ["Ru", "4e", 0, 0, 0.3845], ["O", "2b", 0, 0, 0.5], ["O", "4e", 0, 0, 0.2654], ["O", "8g", 0, 0.5, 0.1229]], "relaxed_in": "r²SCAN", "starting_structure": "a calculated one from the Alexandria database"}, "ground_state": {"method": "r²SCAN", "program": "dft", "energy_above_hull_meV_per_atom": 68}, "notes_on_the_results": {"notes": ["By their coarse meshes of k-points, the list's energies can be several meV off.", "The magnetic order is undecided, since the lowest states are too close to rank with confidence. One of them has a net moment of 4.1 μB per formula unit, and the values are for another. Spins are parallel out to 4.04 Å, and opposed in all of the Ru–Ru pairs at 5.35 Å and in none at 5.61 Å. The spins form (001) layers 3.9 to 4.5 Å apart, two up and two down. The pairs that O bridges at over 140° are Ru–O–Ru at 3.89 Å (180°) and 4.04 Å (173°), all parallel.", "This is the lowest state found from ten collinear starts. The list's distances and energies, per Ru, are from rougher runs with fewer k-points, on the structure relaxed from parallel spins. With the two compared states relaxed and with the full k-points, this state lies 0.6 meV per Ru below parallel spins. The list leaves out further states, from +70 up.", "The ground state leaves out spin–orbit coupling, which is strong on Ru, and can change or remove the moments, and with them the order and any gap."]}}